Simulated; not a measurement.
{"formula": "NH4GdP4O12", "space_group": "C2/c", "property": "electric field gradients and quadrupole couplings", "method": {"name": "r²SCAN", "program": "dft", "known_error": "In our tests on 74 crystals, none a known magnet or with a U, 83 quadrupole couplings lay typically 10% from the measured ones, but small ones can be far off, and in four salts with nearly degenerate d orbitals Fe's Mössbauer splittings were mostly 1.6 to 3 times too large."}, "notes": ["The gradients are for atoms at rest. Vzz is the tensor's principal value of largest size. A coupling is the size of eQVzz/h, for the isotope's tabulated quadrupole moment Q (Stone, IAEA, INDC(NDS)-0833, 2021). A site's number counts its element's sites in the structure's order.", "Spin–orbit coupling is left out, which can move the gradients at and beside Gd. In our tests it moved some heavy elements' by next to nothing, and Bi's in Bi₂Se₃ by over half.", "The gradient at Gd is less sure than the known error says: in our tests on three metals, Gd's was 0.4 to 1.6 times the measured one.", "The gradients are those of the magnetic state, whose order, uneven filling of the orbitals or slight distortion can give a site a gradient or an asymmetry that the structure's symmetry forbids. Where it makes a site's atoms differ, the largest is given. An NQR line leaves out the hyperfine field of that order, which would split it.", "Our tests had no ²H, and no ¹⁴N in a molecule. Where water or a CH₃, NH₃ or NH₄ group turns, a measured coupling is an average, and can be far smaller.", "The remaining notes are on the crystal's structure and ground state.", "The gap in r²SCAN is typically 20 to 30% too narrow, by our tests.", "r²SCAN can choose the wrong magnetic order, or give one to a crystal that really has none."], "caution": "Some of these results are doubtful; see the notes after them.", "values": {"sites": {"N": {"Vzz_1e21_V_per_m2": 0.42, "asymmetry": 0.65, "Vzz_axis": "at 35° to the line to its nearest atom, an H", "isotope": "14N", "quadrupole_coupling_size_MHz": 0.208, "highest_NQR_line_MHz": 0.19}, "H1": {"Vzz_1e21_V_per_m2": 2.74, "asymmetry": 0.01, "isotope": "2H", "quadrupole_coupling_size_MHz": 0.189, "highest_NQR_line_MHz": 0.142}, "H2": {"Vzz_1e21_V_per_m2": 2.97, "asymmetry": 0.01, "isotope": "2H", "quadrupole_coupling_size_MHz": 0.205, "highest_NQR_line_MHz": 0.155}, "Gd": {"Vzz_1e21_V_per_m2": -4.73, "asymmetry": 0.96, "isotope": "155Gd", "quadrupole_coupling_size_MHz": 145, "highest_NQR_line_MHz": 83.1}, "P1": {"Vzz_1e21_V_per_m2": -7.38, "asymmetry": 0.68}, "P2": {"Vzz_1e21_V_per_m2": -7.71, "asymmetry": 0.61}, "O1": {"Vzz_1e21_V_per_m2": 8.67, "asymmetry": 0.12, "isotope": "17O", "quadrupole_coupling_size_MHz": 5.36, "highest_NQR_line_MHz": 1.6}, "O2": {"Vzz_1e21_V_per_m2": 13.6, "asymmetry": 0.24, "isotope": "17O", "quadrupole_coupling_size_MHz": 8.45, "highest_NQR_line_MHz": 2.51}, "O3": {"Vzz_1e21_V_per_m2": 14.1, "asymmetry": 0.37, "isotope": "17O", "quadrupole_coupling_size_MHz": 8.7, "highest_NQR_line_MHz": 2.54}, "O4": {"Vzz_1e21_V_per_m2": 8.55, "asymmetry": 0.41, "isotope": "17O", "quadrupole_coupling_size_MHz": 5.29, "highest_NQR_line_MHz": 1.54}, "O5": {"Vzz_1e21_V_per_m2": 8.79, "asymmetry": 0.35, "isotope": "17O", "quadrupole_coupling_size_MHz": 5.44, "highest_NQR_line_MHz": 1.59}, "O6": {"Vzz_1e21_V_per_m2": 8.67, "asymmetry": 0.22, "isotope": "17O", "quadrupole_coupling_size_MHz": 5.37, "highest_NQR_line_MHz": 1.6}}}, "structure": {"cell": {"a": 7.851, "b": 12.494, "c": 10.505, "beta": 110.31}, "sites": [["N", "4e", 0, 0.1804, 0.25], ["H", "8f", 0.0574, 0.1306, 0.3321], ["H", "8f", 0.0985, 0.2271, 0.2344], ["Gd", "4e", 0, 0.8801, 0.25], ["P", "8f", 0.0403, 0.3297, 0.9974], ["P", "8f", 0.2172, 0.4784, 0.437], ["O", "8f", 0.0559, 0.2441, 0.5998], ["O", "8f", 0.0689, 0.4281, 0.9104], ["O", "8f", 0.1001, 0.3737, 0.4347], ["O", "8f", 0.1453, 0.0079, 0.424], ["O", "8f", 0.2087, 0.3021, 0.1128], ["O", "8f", 0.2238, 0.0283, 0.682]], "relaxed_in": "r²SCAN", "starting_structure": "a measured one from the Crystallography Open Database"}, "ground_state": {"method": "r²SCAN", "program": "dft", "energy_above_hull_meV_per_atom": 0, "magnetic_order": "ferromagnetic", "kind_of_order_is_decided_in_this_method": false}, "notes_on_the_results": {"notes": ["By Löwdin's projections, N's p orbital along the axis of Vzz holds 1.40 electrons, and the two across it 1.42 each on average. These counts move charge from anions to cations, so they compare only between sites with like neighbours, and to about 0.03 electron. In our tests an imbalance of under 0.2 electron followed the gradient poorly.", "Where the asymmetry is near 1, Vzz's sign and axis say little.", "The remaining notes are on the crystal's structure and ground state.", "The magnetic order is undecided, since the lowest states are too close to rank with confidence."]}, "run_times": {"this_property": ["r²SCAN single point with electric field gradients (44 atoms, 100 k-points, spin-polarised): 62 s on 16 vCPUs (AMD EPYC).", "r²SCAN single point (44 atoms, 100 k-points, spin-polarised): 86 s on 16 vCPUs (AMD EPYC).", "Together these used 39 vCPU-minutes."]}}